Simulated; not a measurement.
{"formula": "PrAlO3", "space_group": "R-3c", "property": "relaxed structure and ground state", "method": {"name": "vdW-DF3-opt2", "program": "VASP 6.6.1", "in_general": "The crystal is relaxed with density functional theory in VASP, a plane-wave PAW code, using vdW-DF3-opt2, a nonlocal van der Waals functional, with spin. DFT starts from a learned potential's guess (PET-MAD or PET-OMat) where that lies near the starting structure, and from the starting structure too where the guess goes far. A few collinear magnetic orders are tried wherever a moment survives, and the relaxation keeps the starting symmetry unless such an order lowers it. All this is at 0 K, for perfectly ordered crystals, without zero-point energy, spin–orbit coupling or a Hubbard U. VASP gives the energies, forces and stresses, and our own optimiser moves the atoms and the cell, with the stress corrected for the finite cutoff.", "caveats": ["Holding 4f in the core can leave false steps in formation energy against La and Lu, which keep it in the valence. We haven't measured them in vdW-DF3-opt2. A frozen 4f shell overstates the lanthanides' contraction. In our r²SCAN tests against measured cells, insulators' volumes were typically 2% too large with Pr or Nd and 1 to 2% too small with Dy to Tm, against 0.5% too large with Y, La or Lu.", "Our PAW files hold the 4f electrons of Pr in the core, as those of a trivalent ion, so its 4f moments and levels are left out unless a method treats that shell by name."]}, "notes": ["Pr is calculated as trivalent, with its 4f electrons held in the core, so their moment and levels are left out.", "Holding 4f in the core can leave false steps in formation energy against La and Lu, which keep it in the valence. We haven't measured them in vdW-DF3-opt2. A frozen 4f shell overstates the lanthanides' contraction. In our r²SCAN tests against measured cells, insulators' volumes were typically 2% too large with Pr or Nd and 1 to 2% too small with Dy to Tm, against 0.5% too large with Y, La or Lu."], "values": {"volume_Å3_per_atom": 10.77, "density_g_per_cm3": 6.66, "formation_energy_eV_per_atom": -3.511, "band_gap_eV": 4.08, "least_direct_gap_eV": 4.11, "magnetic_order_without_4f_moments": "none"}, "structure": {"cell": {"a": 5.36, "c": 12.984}, "sites": [["Pr", "6a", 0, 0, 0.25], ["Al", "6b", 0, 0, 0], ["O", "18e", 0.4553, 0, 0.25]], "relaxed_in": "vdW-DF3-opt2", "starting_structure": "a calculated one from the Materials Project", "before_relaxation": {"space_group": "R-3c", "cell": {"a": 5.348, "c": 12.972}, "sites": [["Pr", "6a", 0, 0, 0.25], ["Al", "6b", 0, 0, 0], ["O", "18e", 0.4575, 0, 0.25]]}}, "notes_on_the_results": {"notes": ["Relaxed PrAlO₃: space group R-3c, 10 atoms in the primitive cell, 10.77 Å³ per atom, 6.66 g/cm³", "Neighbours: Pr has 12 O (3 at 2.44, 6 at 2.67 and 3 at 2.92 Å) [PrO₁₂ cuboctahedron]. Al has 6 O at 1.90 Å [AlO₆ octahedron]. O has 2 Al at 1.90 Å (166° apart) and 4 Pr (1 at 2.44, 2 at 2.67 and 1 at 2.92 Å). The shortest Pr–Al distance is 3.25 Å, Pr–Pr 3.78 Å and Al–Al 3.78 Å.", "Formation energy: −3.511 eV per atom, from double hcp Pr (space group P6_3/mmc), fcc Al (space group Fm-3m) and O₂ molecules.", "Magnetism: no moments survive from a start with parallel spins. Pr's 4f moment is left out, since its 4f electrons are held in the core.", "Band gap (vdW-DF3-opt2): 4.08 eV, indirect, from the zone-boundary point k = (0, 0.5, 1) to Γ. The least direct gap is 4.11 eV, at Γ. Here k is in the reciprocal axes of the conventional cell."]}, "run_times": {"this_calculation": ["VASP, vdW-DF3-opt2 single point, 2 runs (10 atoms): 24 s (50 k-points, spin-polarised, light settings) and 47 s (6×6×6 k-mesh) on 16 vCPUs.", "The learned potential PET-OMat, finite-difference Hessian to precondition DFT's relaxation (10 atoms): 12 s on 4 vCPUs (AMD EPYC).", "VASP, vdW-DF3-opt2 relaxation (10 atoms, 50 k-points, 3 steps): 55 s on 16 vCPUs (Intel Xeon).", "VASP, vdW-DF3-opt2 single point with band energies (10 atoms, 108 k-points, bands at 81 k-points): 70 s on 16 vCPUs (AMD EPYC).", "Together these used 53 vCPU-minutes."]}}